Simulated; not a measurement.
{"formula": "Zr4PdAu", "space_group": "Cmmm", "property": "electric field gradients and quadrupole couplings", "method": {"name": "r²SCAN", "program": "our DFT code", "known_error": "These runs use's own PAW data, which differ from the ground state's."}, "notes": ["The gradients are for atoms at rest. Vzz is the tensor's principal value of largest size. A coupling is the size of eQVzz/h, for the isotope's tabulated quadrupole moment Q (Stone, IAEA, INDC(NDS)-0833, 2021). A site's number counts its element's sites in the structure's order.", "Spin–orbit coupling is left out, which can move the gradients at and beside Au. In our tests it moved some heavy elements' by next to nothing, and Bi's in Bi₂Se₃ by over half."], "caution": "Some of these results are doubtful; see the notes after them.", "structure": {"cell": {"a": 4.608, "b": 11.658, "c": 4.605}, "sites": [["Zr", "4i", 0, 0.341, 0], ["Zr", "4j", 0, 0.1585, 0.5], ["Pd", "2a", 0, 0, 0], ["Au", "2c", 0.5, 0, 0.5]], "relaxed_in": "r²SCAN", "starting_structure": "a calculated one from the Open Quantum Materials Database"}, "values": {"sites": {"Zr1": {"Vzz_1e21_V_per_m2": 0.63, "asymmetry": 0.2, "isotope": "91Zr", "quadrupole_coupling_size_MHz": 2.67, "highest_NQR_line_MHz": 0.794}, "Zr2": {"Vzz_1e21_V_per_m2": 0.46, "asymmetry": 0.43, "isotope": "91Zr", "quadrupole_coupling_size_MHz": 1.98, "highest_NQR_line_MHz": 0.574}, "Pd": {"Vzz_1e21_V_per_m2": -7.0, "asymmetry": 0.09, "isotope": "105Pd", "quadrupole_coupling_size_MHz": 112, "highest_NQR_line_MHz": 33.4}, "Au": {"Vzz_1e21_V_per_m2": -19.7, "asymmetry": 0.08, "Vzz_axis": "along b", "isotope": "197Au", "quadrupole_coupling_size_MHz": 260, "highest_NQR_line_MHz": 130}}}, "ground_state": {"method": "r²SCAN", "program": "our DFT code", "energy_above_hull_meV_per_atom": 10, "magnetic_order": "none"}, "notes_on_the_results": {"notes": ["By Löwdin's projections in our DFT code, Au's d orbitals hold 9.56 electrons, and dxy + dx²−y² − (dxz + dyz)/2 − dz² is −0.01, with z along the axis of Vzz. These counts move charge from anions to cations, so they compare only between sites with like neighbours, and to about 0.03 electron. A positive imbalance makes Vzz more positive, but uneven p orbitals, which aren't counted, often outweigh it.", "The gradient at Pd is what is left of large parts that cancel. In our repeats of gradients over 0.3 × 10²¹ V/m² that passed our other checks, our DFT code's and VASP's sizes differed by over a quarter at 3 of 36 sites of Pd.", "The gradient at Au is less sure than the known error says. Those of linear gold(I) were 11 to 38% too small, and those of square-planar gold(III) up to 1.9 mm/s off, most of all where the measured one is near zero.", "At Zr1, Zr2 and Pd, a coarser mesh of k-points may change the gradient by up to a quarter, or by 0.04 × 10²¹ V/m² where it is small.", "The remaining notes are on the crystal's structure and ground state.", "Another structure of this formula, one from OQMD in space group P4/mmm, lies 5 meV per atom below the crystal."]}, "run_times": {"this_property": ["Our DFT code, r²SCAN single point with electric field gradients (6 atoms, 3,240 k-points): 2.5 min on 4 vCPUs (Intel Xeon).", "Our DFT code, r²SCAN single point with electric field gradients on a coarser k-mesh as a check (6 atoms, 1,512 k-points): 69 s on 4 vCPUs (Intel Xeon).", "Our DFT code, r²SCAN single point (6 atoms, 864 k-points): 23 s on 4 vCPUs (AMD EPYC).", "Together these used 16 vCPU-minutes."]}}